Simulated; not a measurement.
{"formula": "Sc3Ni2Zn3", "space_group": "P-62m", "property": "surface energy and work function", "of": {"face": "(1 0 -1 0)", "terminations": ["Zn, with Ni at 0.59 Å beneath it as cut", "ScZn, with Zn at 1.35 Å beneath it as cut"]}, "method": {"name": "r²SCAN on a slab", "program": "dft", "known_error": "In our r²SCAN tests, work functions were 0.2 eV too low on average and up to 0.7 (37 faces of 16 crystals), and five elements' mean surface energies within 21% of measurement; compounds' are untested."}, "notes": ["The slab has no spin, so any moment that Ni would take up at the face is left out.", "The surface stress is rough: in our test on one face of a metal, it went from 0.8 to 1.9 N/m with the mesh and the thickness.", "The slab's two sides differ, so its energy and stress are their means, and any pair of numbers is in the order of the terminations.", "The slab is bare and stoichiometric. A learned potential (PET-OMat) chose its cut and starting positions, from which r²SCAN relaxed it, with its middle held. A reconstruction may have been missed, and no other thickness was tried."], "structure": {"cell": {"a": 6.737, "c": 3.35}, "sites": [["Sc", "3f", 0.4157, 0, 0], ["Ni", "2d", "1/3", "2/3", 0.5], ["Zn", "3g", 0.7686, 0, 0.5]], "relaxed_in": "r²SCAN", "starting_structure": "a calculated one from the Alexandria database", "slab": {"atoms": 24, "thickness_A": 17.5, "surface_cell": {"a": 3.35, "b": 6.74, "gamma": 90.0}}}, "values": {"mean_surface_energy_J_per_m2": 1.53, "work_function_eV": [4.14, 3.4], "mean_tensile_surface_stress_averaged_over_directions_N_per_m": 0.5, "outer_atoms_move_out_from_slab_middle_A": [{"Zn": -0.17}, {"Zn": -0.13, "Sc": -0.09}]}, "ground_state": {"method": "r²SCAN", "program": "dft", "energy_above_hull_meV_per_atom": 45, "magnetic_order": "none"}, "notes_on_the_results": {"notes": ["The cut breaks 17.7 Sc–Zn (2.95 Å), 8.9 Sc–Ni (2.63 Å), 8.9 Sc–Sc (3.51 Å), 8.9 Zn–Zn (2.70 Å) and 4.4 Ni–Zn (2.66 Å) bonds per nm², for the two new faces together.", "Another cut of this face gives 1.54 J/m², as the mean of its two sides."]}, "run_times": {"this_property": ["The learned potential PET-OMat, first guess at the structure, which DFT may not use (8 atoms): 8 s on 4 vCPUs (Intel Xeon).", "The learned potential PET-OMat, screening and relaxations of candidate slabs, 3 runs (at most 112 atoms): from 72 s (1 face) to 4.1 min (9 faces) on 16 vCPUs (AMD EPYC), summing to 6.7 min.", "r²SCAN relaxation in a fixed cell, 5 runs (cell with vacuum): from 46 s (40 atoms, 25 k-points, 5 steps) to 1.9 min (48 atoms, 33 k-points, 4 steps) on 16 vCPUs, summing to 6.5 min.", "r²SCAN relaxation in a fixed cell (24 atoms, 66 k-points, cell with vacuum, 4 steps): 5 s on one H100 GPU.", "r²SCAN single point, 7 runs: from 48 s (40 atoms, 64 k-points, cell with vacuum) to 2.7 min (48 atoms, 85 k-points, cell with vacuum) on 16 vCPUs, summing to 9.7 min.", "r²SCAN single point, 3 runs (8 atoms): from 62 s (1,700 k-points) to 2.3 min (1,836 k-points) on 4 vCPUs (Intel Xeon), summing to 5.2 min.", "Together these used 6.5 vCPU-hours and 5 s of an H100.", "These runs were for 6 cuts of its faces together."]}}